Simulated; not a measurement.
{"formula": "La2CuSbS5", "space_group": "Ima2", "property": "large polarons", "method": {"name": "r²SCAN, by Fröhlich's model and Feynman's solution of it, from the band masses, the Born charges and the vibrations at Γ", "program": "dft", "known_error": "In our tests on six simple semiconductors and halides, the electrons' coupling lay within 20% of the value that follows from measurements in five (listed by Devreese, arXiv:cond-mat/0004497) and was half of it in CuCl (whose measured phonon we took from memory), and holes, edges of d or f bands and compounds of Pb, Bi or Po weren't tested."}, "notes": ["Spin–orbit coupling is left out. Where the edge is made of the p, d or f levels of Sb, it can change a mass severalfold, and the other values change with the mass.", "Masses are in electron masses, at the polar phonons' energy from each band edge, and α is the Fröhlich coupling. The model leaves out short-range forces, which can trap a carrier whatever its α.", "Here k is in the reciprocal vectors of the cell that is given.", "The remaining notes are on the crystal's structure and ground state.", "r²SCAN puts Cu's and Ag's filled d levels too high, so such a compound's gap is typically 0.6 to 1.1 eV too narrow, and can close."], "caution": "Some of these results are doubtful; see the notes after them.", "structure": {"cell": {"a": 13.302, "b": 7.603, "c": 7.71}, "sites": [["La", "4a", 0, 0, 0], ["La", "4b", 0.25, 0.1372, 0.387], ["Cu", "4a", 0, 0, 0.5357], ["Sb", "4b", 0.25, 0.6766, 0.2217], ["S", "4b", 0.25, 0.5111, 0.4994], ["S", "8c", 0.1019, 0.6574, 0.8327], ["S", "8c", 0.1044, 0.1815, 0.6717]], "relaxed_in": "r²SCAN", "starting_structure": "a calculated one from the Materials Project"}, "values": {"electron_frohlich_coupling": null, "electron_polaron_binding_meV": null, "electron_polaron_mass_m_e": null, "hole_frohlich_coupling": null, "hole_polaron_binding_meV": null, "hole_polaron_mass_m_e": null, "mean_longitudinal_polar_phonon_meV": null}, "ground_state": {"method": "r²SCAN", "program": "dft", "energy_above_hull_meV_per_atom": 2, "magnetic_order": "none"}, "notes_on_the_results": {"notes": ["A polar vibration is so soft that the coupling depends on small errors in the forces. The lowest polar one lies at 22 cm⁻¹, and its kinetic energy is 51% La, 35% S and 10% Cu. Adding (2.5 meV)² to the square of each vibration's energy changes the coupling by more than our limit of 8%.", "ε∞ is 9.72 and ε₀ is too large to be sure of, and 1/ε∞ − 1/ε₀, as a mean over directions, is 0.0866. The longitudinal polar modes that screen most lie between 7 and 42 meV. One mean stands for them only roughly. Of all this, only ε∞ counts as a value.", "Electrons, at a point near k = (0, 0.4, 0): the conductivity mass is 0.71, and α uses ⟨√m⟩² = 0.78. Summed over the polar modes, α is 2.03, and with a mean phonon of 21 meV the length √(ħ/2mω) is 15.2 Å. The polaron is bound by 44.4 meV, and its mass is 1.1. With the band's anisotropy, the coupling is taken to add to the polaron's mass as α = 2.37 would in a round band. By direction and band, the masses run from about 0.40 to 1.4 or more, so one mass stands for them only roughly. None of these numbers for the electrons counts as a value, since they rest on that soft vibration, and since in r²SCAN another valley at the zone-boundary point k = (0, 0.5, 0.5), or a flat stretch of the band, lies within 0.05 eV of their edge, and the model leaves that out.", "Holes, at Γ: the conductivity mass is 1.3, and α uses ⟨√m⟩² = 1.5. Summed over the polar modes, α is 2.83, and with a mean phonon of 21 meV the length √(ħ/2mω) is 10.8 Å. The polaron is bound by 63.0 meV, and its mass is 2.9. With the band's anisotropy, the coupling is taken to add to the polaron's mass as α = 3.44 would in a round band. By direction and band, the masses run from about 0.73 to 3.0 or more, so one mass stands for them only roughly. Another valley at a point near k = (0.58, 0.46, 0.46), 0.05 eV further from the gap, is left out. None of these numbers for the holes counts as a value, since they rest on that soft vibration."]}, "run_times": {"this_property": ["r²SCAN DFPT Γ-point phonons, permittivity and Born charges with their ground state (18 atoms, 36 k-points, further k-points of its own for the field's response): 92 s on 16 vCPUs (AMD EPYC).", "r²SCAN DFPT Γ-point phonons with their ground state (18 atoms, 144 k-points): 2.6 min on 16 vCPUs (AMD EPYC).", "r²SCAN single point with band energies, 2 runs (18 atoms, 3×3×3 k-mesh): 18 s (bands at 56 k-points) and 24 s (bands at 98 k-points) on 16 vCPUs (AMD EPYC).", "r²SCAN single point with band energies, 6 runs (18 atoms, 3×3×3 k-mesh): from 24 s (bands at 8 k-points) to 37 s (bands at 5 k-points) on 4 vCPUs, summing to 2.9 min.", "Together these used 89 vCPU-minutes."]}}